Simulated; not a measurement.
{"formula": "Ag2TeS3", "space_group": "Cc", "property": "point defect", "of": {"defect": "Te vacancy"}, "method": {"name": "r²SCAN supercell at one k-point, searched from several starting structures in PBEsol, corrected for its size, and set against HSE06's band edges", "program": "VASP 6.6.1, with our DFT code for the band edges and the permittivity, and pydefect 0.10.1 for the correction"}, "notes": ["Charges from +2 to −4 were calculated, in a supercell of 48 atoms whose images lie 11.4 Å apart. There, at one mean-value k-point, away from Γ, VASP relaxed 47 defect structures with PBEsol, and then, with r²SCAN, the best at each charge that the defect held. A relaxation stops, often at its first step in the second functional, once it is predicted to gain under 4 meV more in the first or 8 meV in the second, and that gain is counted. One that runs out of steps may have up to 50 meV left. The size correction (after Kumagai and Oba) uses a static permittivity of 10.0 to 14.6 by axis.", "The remaining notes are on the crystal's structure and ground state.", "r²SCAN puts Cu's and Ag's filled d levels too high, so such a compound's gap is typically 0.6 to 1.1 eV too narrow, and can close."], "caution": "Some of these results are doubtful; see the notes after them.", "structure": {"cell": {"a": 6.832, "b": 11.562, "c": 7.987, "beta": 115.79}, "sites": [["Ag", "4a", 0, 0.0499, 0], ["Ag", "4a", 0.004, 0.2808, 0.455], ["Te", "4a", 0.0149, 0.3954, 0.9857], ["S", "4a", 0.2308, 0.2287, 0.1007], ["S", "4a", 0.2598, 0.4601, 0.6801], ["S", "4a", 0.281, 0.128, 0.6375]], "relaxed_in": "r²SCAN", "starting_structure": "a measured one from the Crystallography Open Database"}, "values": {"host_band_gap_eV": 2.27, "stable_charges": [2, 1, 0, -2, -3, -4], "further_charges_may_be_stable": true, "transition_levels": [{"charges": "+2/+1", "above_valence_band_eV": 0.14, "below_conduction_band_eV": 2.13}, {"charges": "+1/0", "above_valence_band_eV": 0.65, "below_conduction_band_eV": 1.62}, {"charges": "0/-2", "above_valence_band_eV": 1.69, "below_conduction_band_eV": 0.58}, {"charges": "-2/-3", "above_valence_band_eV": 1.7, "below_conduction_band_eV": 0.58}, {"charges": "-3/-4", "above_valence_band_eV": 1.83, "below_conduction_band_eV": 0.44}], "formation_energy_with_fermi_level_at_valence_band_top_eV": {"+2": 0.15, "+1": 0.29, "0": 0.94, "-1": 2.94, "-2": 4.32, "-3": 6.01, "-4": 7.85}, "formation_energy_with_fermi_level_in_mid_gap_eV": 0.94, "growth_for_these_energies": {"favours_the_defect": "most", "chemical_potentials_from_elements_at_0_K_eV": {"Te": -0.09}, "in_equilibrium_with": ["solid AgS₂ (structure by analogy)", "solid Ag₂S from the Materials Project"]}, "opposite_growth": {"chemical_potentials_from_elements_at_0_K_eV": {"Te": 0.0}, "in_equilibrium_with": ["elemental Te"], "adds_to_formation_energy_eV": 0.09}, "unpaired_electrons": {"+2": 0, "+1": 1, "0": 0, "-2": 0, "-3": 1, "-4": 0}, "capture_of_a_carrier": {"charge_before": -2, "captures": "hole", "zero_phonon_line_eV": 1.38, "relaxation_energy_eV": 0.2, "mean_phonon_energy_meV": null, "huang_rhys_factor": null, "classical_barrier_to_nonradiative_capture_eV": null, "emission_peak_if_radiative_eV": 1.17, "emission_width_at_300_K_eV": 0.25}}, "ground_state": {"method": "r²SCAN", "program": "our DFT code", "energy_above_hull_meV_per_atom": 0, "magnetic_order": "none"}, "notes_on_the_results": {"notes": ["Aligned by the mean electrostatic potential, HSE06's valence-band top lies 0.47 eV below r²SCAN's, and its conduction-band bottom 0.23 eV above r²SCAN's, whose gap is 1.57 eV with the supercell's settings. These values leave out spin–orbit coupling, which narrows the ground state's gap by 0.04 eV. Unless it is said below, a deep level stays put while those edges move, so its depth changes by that edge's shift.", "The level (0/−2) takes more than one electron at once (negative U), and there the charge −1 lies 0.31 eV higher.", "At a charge of −4, one Ag atom nearby moves 2.7 Å towards the site, and then has 3 S at 2.40 to 2.61 Å. At a charge of −3, with one unpaired electron and 53% of the atoms' spin on two S and one Ag, one Ag atom nearby moves 2.7 Å towards the site, and then has 3 S at 2.37 to 2.51 Å. At a charge of −2, one S atom nearby moves 2.4 Å, into the empty site, and then has 2 S at 2.04 to 2.08 Å, while one other S atom moves 1.4 Å towards the site. At a charge of 0, one S atom nearby moves 2.3 Å, into the empty site, and then has 2 S at 2.07 Å. At a charge of +1, with one unpaired electron and 53% of the atoms' spin on two S, one S atom nearby moves 2.5 Å, into the empty site, and then has 2 S at 2.01 to 2.05 Å.", "At a charge of −2 the defect can capture a hole from the valence-band top, which frees 1.38 eV. The atoms then rearrange, by 30.4 amu^½ Å in mass-weighted distance, and give 0.20 eV to phonons, so the emission peaks at 1.17 eV. Of that relaxation, 0.07 eV is the correction for the cell's size, mostly for the ions' polarisation beyond it. The motion and its forces are only those within the cell. An atom moves by 1.5 Å or more, so that distance is too long if a like site lies nearer. By the forces that set off that motion, the phonons' mean energy is 20 meV, and so the Huang–Rhys factor is 9.9. That makes the band 0.15 eV wide at half its height in the cold, and 0.25 eV at 300 K. The two states' parabolas cross 1.7 eV up, which is the classical barrier to capture without light. Any error in HSE06's gap passes into these energies. This capture is at the level (−1/−2), 1.38 eV above the valence-band top and 0.90 eV below the conduction-band bottom. That isn't among the levels above, since the state at a charge of −1 misses being stable by 0.31 eV where it comes nearest. In that state, with one unpaired electron and 53% of the atoms' spin on one Te and one S, one S atom nearby moves 2.3 Å, into the empty site, and then has 2 S at 2.06 Å. One pair of parabolas doesn't describe so long a move, so the phonons' energy, the Huang–Rhys factor and the barrier can't be trusted. In our tests in GaN, this method's emission peaks were 0.15 to 0.9 eV too low.", "At a charge of +2, 0, −2 and −4 at least one starting structure didn't settle, or rearranged the whole cell, and is left out. At a charge of −2 or above, the vacancy's holes can bond the anions around it in many ways. So further starting structures brought those anions together, or moved one towards the empty site. The most promising new structures, if any, were also relaxed in r²SCAN, and count where it finds them clearly lower. A still lower one isn't ruled out. That near the valence-band top, and at so high a charge, (+2/+1) may not lie in the gap at all, given the error of the correction for the cell's size.", "With the Fermi level at the conduction-band bottom, Ag on Te's site and a distant vacancy of Ag together cost 0.7 eV less, so there this vacancy may turn into such a pair.", "With the Fermi level less than 0.31 eV below the conduction-band bottom its energy is below zero, so it would form until it had pushed the Fermi level back.", "The size correction reaches 3.2 eV, so the energy at a charge of −3 and −4 is less sure. The level (+2/+1) lies inside r²SCAN's own valence band, and would leave the gap if it moved with that edge to HSE06's. The charge −3 is stable by only 0.07 eV, which is within this method's error, so it may not be stable at all. Its structure at a charge of +2 isn't described here, and may differ by bonds that are broken or made. Only the nearest neighbours are listed, so longer bonds may be left out."], "on_the_method": {"known_error": "This sort of defect wasn't checked systematically, but donors' levels deeper than 0.1 eV were 0.4 eV from measured ones on average, and anion vacancies' 0.6 eV; formation energies were 0.5 eV off for Schottky and Frenkel pairs, nearly all in halides, and a like calculation of neutral oxygen vacancies was 0.8 eV off."}}, "run_times": {"this_property": ["Our DFT code, r²SCAN single point (12 atoms, 36 k-points): 12 s on 4 vCPUs (Intel Xeon).", "Our DFT code, HSE06 single point with band energies (12 atoms, 36 k-points, bands at 3 k-points): 1.9 min on 16 vCPUs (Intel Xeon).", "Our DFT code, r²SCAN single point with band energies (12 atoms, 84 k-points, bands at 4 k-points): 25 s on 4 vCPUs (Intel Xeon).", "Our DFT code, r²SCAN DFPT Γ-point phonons, permittivity and Born charges with their ground state (12 atoms, 63 k-points, further k-points of its own for the field's response): 84 s on 16 vCPUs (AMD EPYC).", "pydefect, finite-size charge corrections, 47 runs: 2 to 4 s each on 4 vCPUs, summing to 2.0 min.", "Its runs, timed or not, include those on the perfect crystal, and any on an element, but not those behind its hull of competing phases."]}}